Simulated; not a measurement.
{"step": "CH3N* → CH3* + N*", "face": "TiN(100)", "about": "Part of a network of reactions for the thermal atomic layer deposition of TiN on itself. The slab was cut from the crystal at rev-vdW-DF2's lattice (a = 4.230 Å), and is 6.4 Å thick, with its lowest 50% of atoms held and N and Ti outermost. In rev-vdW-DF2 it had the lowest surface energy of 6 endings with the film's own formula, of 6 low-index faces that aren't polar, each in its smallest cell. In rev-vdW-DF2's tests of this slab with Cl, CO and an adatom, a finer k-mesh than the energies' moved an energy of adsorption by up to 0.03 eV (1.4%), a wider cell (where the site was the same) by 0.010 eV (0.5%), and more held layers by 0.12 eV (6.2%), where the percentages are of those energies' mean size. Its low work function can bring the program's warning of density in the vacuum, but 7.5 Å more vacuum moved the energies of NH₃, NH₂ and Br by under 0.001 eV (0.1% of their binding). Vibrations are taken on a rigid slab, so by the reduced mass the stretch of a bond to one of its N, other than H's, can be a quarter or more too low.", "method": "Plane-wave PAW DFT in our DFT code. rev-vdW-DF2 made the structures and vibrations, from starts that learned potentials proposed, and r²SCAN+rVV10, optB88-vdW and RPBE are single points on those structures. optB88-vdW is close kin to rev-vdW-DF2, so their agreement shows little, and RPBE has no dispersion, so it binds large fragments too weakly. A star marks what is adsorbed. Each fragment is alone in its cell on a clean face, where a film that grows is crowded and rough. Energies are electronic, with no zero-point energy unless they say so. The slab is Ti48N48, with its lowest 48 atoms held, in a cell of 1.07 nm² by 22.5 Å, with a dipole correction. Its k-mesh is 2×2 shifted for structures and 3×3 for energies, which are extrapolated from a Gaussian smearing of 0.2 eV. Each energy had a search for lower electronic states. rev-vdW-DF2's also tested for a magnet, and the other methods have spin only where it found one. Wavenumbers are with the slab held still, so by the reduced mass the stretch of a bond to one of its atoms is too low, by up to about half where that atom is much the lighter. Reactants and products are each at their lowest found, and apart, from runs that aren't among those timed here. Atoms count as bonded within 1.22 times the sum of their covalent radii plus 0.1 Å, and hollows of different stacking aren't told apart.", "search": "The learned potential PET-MAD began 18 scans and 40 guesses with the bonds half made, and refined the lowest, which it also tried at 24 other places. Another learned potential climbed from 32 copies of the lowest tops. DFT tried 3 of the lowest paths, and a lower one may exist. Moves between sites and conformers are taken to be faster than the step. One calculator jumped between all these structures, which is the likely cause of any warning on its trajectory's energy.", "known_errors": ["Against 15 barriers of small molecules on Ru, Rh, Ir and NiAl, derived from measurements (three are those of functionals that match molecular beams, one of them RPBE), the mean absolute error was 0.41 eV (46% of the mean size) in rev-vdW-DF2, 0.50 (55%) in r²SCAN+rVV10, 0.35 (39%) in optB88-vdW and 0.16 (18%) in RPBE. On average rev-vdW-DF2 put the 7 from the gas 0.56 eV (77%) too low, the 5 splittings on the surface 0.29 eV (31%) too low and the 3 recombinations 0.28 eV (22%) too high. In rev-vdW-DF2, 29 differences between them of over 0.2 eV (0.87 on average) were 58% off, and 86% had the right sign. So rev-vdW-DF2 missed our pass mark (0.2 eV and 25%, with differences under 50% off and 85% right in sign). RPBE met it. Trends between faces are barely tested. No measured case had a halogen, a precursor or a large ligand, or was on Mo or a silicide.", "A random 162 steps were searched again on PET-MAD alone, about three times as hard and from another seed. In rev-vdW-DF2 its top was over 0.1 eV lower (about 14% of a typical barrier) in 24, and that much higher in 11. Only 10 of the lower ones were converged saddles that lead to the products, and those were at most 0.5 eV lower.", "As a test of the program alone, VASP made r²SCAN+rVV10 single points on the same structures for 1099 steps of smaller fragments without spin. Its barriers differed from our DFT code's by a mean 0.004 eV (0.6% of their mean size), and by at most 0.03."], "outcome": "The top is a saddle that was converged on DFT's forces, with a negative curvature along its mode. DFT relaxations from its two sides gave the structures before and after it. Those could stop at 0.05 eV/Å, so either may be a shelf and no true minimum.", "top_above_the_reactants_eV": {"rev-vdW-DF2": 2.54, "r²SCAN+rVV10": 2.81, "optB88-vdW": 2.66, "RPBE": 3.01, "range": "0.47 eV, 17% of their mean size (0.27 eV without RPBE)"}, "reaction_energy_eV": {"rev-vdW-DF2": 1.16, "r²SCAN+rVV10": 1.12, "optB88-vdW": 1.21, "RPBE": 1.45, "range": "0.33 eV, 27% of their mean size (0.09 eV without RPBE)", "signs": "agree"}, "rates": {"about": "By transition-state theory, at kT/h over the highest in free energy of the top and the two sides, with no tunnelling, diffusion or count of equivalent paths. Where two fragments meet, a constant is per site, and is to be multiplied by both coverages. The adsorbate's atoms vibrate harmonically on a rigid slab, with imaginary modes and those under 50 cm⁻¹ raised to that, which understates the entropy of what is loosely bound.", "°C": [200, 300, 400], "forward": {"rev-vdW-DF2_zero_point_change_to_the_top_eV": -0.09, "rev-vdW-DF2_prefactor_over_the_top_at_300_°C_per_s": "8.4e+11", "log10_rate_constant_per_s": {"rev-vdW-DF2": [-14.3, -9.6, -6.4], "r²SCAN+rVV10": [-17.1, -12.0, -8.4], "optB88-vdW": [-15.5, -10.7, -7.3], "RPBE": [-19.2, -13.7, -9.9], "range": [4.9, 4.1, 3.5], "range_without_RPBE": [2.8, 2.4, 2.0]}}, "backward": {"rev-vdW-DF2_zero_point_change_to_the_top_eV": 0.0, "rev-vdW-DF2_prefactor_over_the_top_at_300_°C_per_s": "2.3e+12", "log10_rate_constant_per_s": {"rev-vdW-DF2": [-2.4, 0.2, 2.0], "r²SCAN+rVV10": [-5.6, -2.5, -0.2], "optB88-vdW": [-3.1, -0.4, 1.5], "RPBE": [-4.3, -1.3, 0.7], "range": [3.2, 2.7, 2.2], "range_without_RPBE": [3.2, 2.7, 2.2]}}}, "in_rev-vdW-DF2": {"apart": {"CH3N*": "N to 1 Ti", "CH3*": "C to 1 Ti", "N*": "N to 1 N and 2 Ti"}, "along_the_path": {"before": {"eV_against_the_top_on_the_structures_mesh": -1.73, "parting_C1–N5_Å": 1.45, "bonded": "N to 1 N and 2 Ti"}, "top": {"eV_against_the_top_on_the_structures_mesh": 0.0, "parting_C1–N5_Å": 2.1, "bonded": "C to 1 Ti; N to 1 N and 2 Ti"}, "after": {"eV_against_the_top_on_the_structures_mesh": -1.24, "parting_C1–N5_Å": 3.16, "bonded": "C to 1 Ti; N to 1 N and 2 Ti"}}, "at_the_top": {"bonds_to_the_slab_Å": {"C1–Ti(s)": [2.42], "N5–N(s)": [1.35], "N5–Ti(s)": [2.08, 2.52]}, "own_bonds_Å": {"C1–H2": 1.09, "C1–H3": 1.12, "C1–H4": 1.09}, "bader_charge_e": -0.74, "bader_charges_e": {"C1": -0.18, "H2": 0.01, "H3": -0.03, "H4": 0.02, "N5": -0.55}, "work_function_eV": {"clean": 3.17, "with_it": 3.46}, "d_band_centre_of_the_bonded_atoms_when_clean_eV": 0.79, "largest_move_of_a_slab_atom_Å": 0.14, "wavenumbers_cm-1": "452i 124 133 210 267 377 562 674 789 1074 1342 1392 2806 3039 3112", "structure_Å": "C1 0.00 0.00 2.31; H2 0.79 0.61 2.76; H3 0.37 -1.04 2.16; H4 -0.91 -0.03 2.91; N5 -0.82 1.56 1.16; Ti(s) 0.13 -0.58 -0.04; Ti(s) -2.43 1.14 -0.08; Ti(s) -0.73 3.73 -0.11; N(s) -0.25 1.59 -0.07"}}, "run_times": ["a search for a fragment's poses with the learned potential PET-MAD (101 atoms): 135 s on 16 vCPUs (AMD EPYC).", "a search for a step's saddles with the learned potential PET-MAD (101 atoms): 733 s on 16 vCPUs (AMD EPYC).", "rev-vdW-DF2 search for a saddle and its ends in our DFT code, with the learned potential PET-MAD choosing the steps, 2 runs (101 atoms): 456 to 560 s each on 16 vCPUs (AMD EPYC).", "rev-vdW-DF2 relaxation of a slab in our DFT code (96 atoms): 72 s on 16 vCPUs (Intel Xeon).", "rev-vdW-DF2 single point on a slab in our DFT code, with a search for lower electronic states, 3 runs (96 to 101 atoms): 50 to 480 s each on 16 vCPUs (AMD EPYC, Intel Xeon).", "r²SCAN+rVV10 single point on a slab in our DFT code, with a search for lower electronic states, 2 runs (96 to 101 atoms): 131 to 158 s each on 16 vCPUs (AMD EPYC).", "optB88-vdW single point on a slab in our DFT code, with a search for lower electronic states, 2 runs (96 to 101 atoms): 105 to 162 s each on 16 vCPUs (Intel Xeon).", "RPBE single point on a slab in our DFT code, with a search for lower electronic states, 2 runs (96 to 101 atoms): 47 to 124 s each on 16 vCPUs (Intel Xeon).", "searches for saddles and their ends with a learned potential, and not DFT (101 atoms): 9 s on one shared H100.", "rev-vdW-DF2 force constants of an adsorbate by finite differences in our DFT code (101 atoms): 668 s on 16 vCPUs (Intel Xeon)."]}